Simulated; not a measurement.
{"formula": "NdTbO2(CN2)", "space_group": "P3m1", "property": "refractive index and optical absorption", "method": {"name": "r²SCAN by independent particles, moved to HSE06's gap, without excitons, local fields, phonons or spin–orbit coupling", "program": "our DFT code", "known_error": "We have no test with 4f electrons held in the core, and in our tests on 54 other crystals with direct gaps over 1.2 eV, it missed the refractive index measured below the gap by 3% on average."}, "notes": ["The remaining notes are on the crystal's structure and ground state.", "Nd and Tb are calculated as trivalent, with their 4f electrons held in the core, so those moments and levels are left out. Their PAW files are pslibrary's, regenerated with an added f projector that was set by agreement with VASP.", "Tb's filled 4f level can really lie above the anions' bands, and narrow the gap greatly.", "The gap in r²SCAN is usually too narrow, unless a real 4f level lies inside it."], "structure": {"cell": {"a": 3.82, "c": 8.265}, "sites": [["Nd", "1a", 0, 0, 0], ["Tb", "1b", "1/3", "2/3", 0.3583], ["C", "1c", "2/3", "1/3", 0.6749], ["O", "1a", 0, 0, 0.2894], ["O", "1b", "1/3", "2/3", 0.0838], ["N", "1c", "2/3", "1/3", 0.5266], ["N", "1c", "2/3", "1/3", 0.8237]], "relaxed_in": "r²SCAN", "starting_structure": "a calculated one from the Open Quantum Materials Database"}, "values": {"refractive_index_at_long_wavelengths": 1.96, "electronic_permittivity": 3.85, "refractive_index_at_589_nm": 2.0, "refractive_index_at_589_nm_by_polarisation": {"across c": 1.88, "along c": 2.22}, "birefringence_at_long_wavelengths": 0.308, "birefringence_at_589_nm": 0.337, "abbe_number": 36, "onset_of_direct_absorption_at_1_per_μm_eV": 5.58, "onset_above_band_gap_eV": 0.52, "onset_of_direct_absorption_at_10_per_μm_eV": 5.86, "direct_absorption_at_589_nm_per_μm": 0, "efficiency_of_an_ideal_solar_cell_0.5_μm_thick_by_direct_absorption_percent": 0.0}, "ground_state": {"method": "r²SCAN", "program": "our DFT code", "energy_above_hull_meV_per_atom": 11, "magnetic_order_without_4f_moments": "none"}, "notes_on_the_results": {"notes": ["Every transition is moved up by 0.84 eV, which makes the least direct gap 5.06 eV, as in HSE06. That is also its band gap.", "The transition across r²SCAN's least direct gap, at Γ, is forbidden or nearly so: its Kane energy 2|p|²/m is under 0.01 eV. The first transition at that point whose mean Kane energy is 1 eV or more lies 0.78 eV higher.", "Direct absorption that is under 1 per μm, but can still matter in a thick piece, begins at the least direct gap of 5.06 eV.", "The polarisations' onsets lie close together: their spread, from where one reaches 1 per μm to where all do, is 0.05 eV.", "Up to 12 eV, the mean ε₂, smoothed by 0.1 eV, has peaks of 2.5 at 6.1 eV, 6.4 at 7.4 eV, 6.7 at 8.0 eV and 5.0 at 9.5 eV.", "Local fields, which are strong in a molecule or a molecular ion, would lower the index most along its bonds, and can halve the birefringence, though they hardly changed a carbonate's. The 4f electrons of Nd and Tb are held in the core, so every transition from or to them is missing, and the real crystal can absorb light below these onsets.", "The onsets share the error of HSE06's gap. In our tests on crystals other than halides to which it gave 4 to 6 eV, HSE06 missed 14 measured band gaps by 0.4 eV on average, nearly always too narrow, and 28 edges of absorption by as much, either way."]}, "run_times": {"this_property": ["Our DFT code, HSE06 single point with band energies (7 atoms, 75 k-points, bands at 6 k-points): 43 s on 16 vCPUs (Intel Xeon).", "Our DFT code, r²SCAN single point with independent-particle optics (7 atoms, 243 k-points, 57 bands, k·p interpolation between the k-points): 13 s on 4 vCPUs (AMD EPYC).", "Our DFT code, r²SCAN single point with independent-particle optics (7 atoms, 243 k-points, 1 k-point for the optics, 24 empty bands): 6 s on 4 vCPUs (AMD EPYC).", "Together these used 13 vCPU-minutes."]}}